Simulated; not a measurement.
{"formula": "Ca3PuN4", "space_group": "P2/c", "property": "refractive index and optical absorption", "method": {"name": "r²SCAN by independent particles, moved to HSE06's gap, without excitons, local fields, phonons or spin–orbit coupling", "program": "dft", "known_error": "We have no test on magnets, and in our tests on 54 other crystals with direct gaps over 1.2 eV, it missed the refractive index measured below the gap by 3% on average."}, "notes": ["Spin–orbit coupling, which is left out, splits a partly filled f shell, and may change the gap and this spectrum markedly.", "The onsets share the error of HSE06's gap. We have no test on such magnets, and in our tests on four magnetic dioxides of actinides HSE06 missed the measured gap by 0.3 eV on average.", "The remaining notes are on the crystal's structure and ground state.", "A partly filled 5f shell has several states in r²SCAN, and a calculation can end in one that is up to 0.1 eV per atom above the lowest, with another gap and another ranking of the magnetic orders.", "r²SCAN puts the filled 5f levels of plutonium too high and the empty ones too low, so the real gap may be much wider than r²SCAN's.", "r²SCAN can choose the wrong magnetic order, or give one to a crystal that really has none."], "caution": "Some of these results are doubtful; see the notes after them.", "values": {"refractive_index_at_long_wavelengths": 2.71, "electronic_permittivity": 7.33, "refractive_index_at_589_nm": 2.84, "refractive_index_at_589_nm_by_polarisation": {"at 16° from c": 2.4, "at 37° from a": 2.9, "along b": 3.69}, "birefringence_at_long_wavelengths": 0.317, "birefringence_at_589_nm": 1.289, "abbe_number": null, "onset_of_direct_absorption_at_1_per_μm_eV": 1.79, "onset_above_band_gap_eV": 0.02, "onset_of_direct_absorption_at_10_per_μm_eV": 1.85, "direct_absorption_at_589_nm_per_μm": 18, "efficiency_of_an_ideal_solar_cell_0.5_μm_thick_by_direct_absorption_percent": 26.8}, "structure": {"cell": {"a": 6.047, "b": 6.831, "c": 6.066, "beta": 111.22}, "sites": [["Ca", "2e", 0, 0.1235, 0.25], ["Ca", "2e", 0, 0.6237, 0.25], ["Ca", "2f", 0.5, 0.8752, 0.25], ["Pu", "2f", 0.5, 0.3739, 0.25], ["N", "4g", 0.2688, 0.1558, 0.0371], ["N", "4g", 0.2904, 0.4022, 0.5127]], "relaxed_in": "r²SCAN", "starting_structure": "a calculated one from the Alexandria database"}, "ground_state": {"method": "r²SCAN", "program": "dft", "energy_above_hull_meV_per_atom": 6, "magnetic_order": "antiferromagnetic"}, "notes_on_the_results": {"notes": ["Every transition is moved up by 1.02 eV, which makes the least direct gap 1.79 eV, as in HSE06. The band gap in HSE06 is 1.77 eV, and without phonons nothing is absorbed between the two.", "The transition across r²SCAN's least direct gap is forbidden or nearly so: its Kane energy 2|p|²/m is under 0.01 eV. The first transition at that point whose mean Kane energy is 1 eV or more lies 2.62 eV higher. But absorption is strong just above that gap, so the transition across the least direct gap doesn't describe the edge.", "Some polarisation reaches 1 per μm at 1.79 eV, and at 1.97 eV all of them do, a spread of 0.18 eV. The first polarisation lies at 6° from c and the last nearly perpendicular to the bc plane, 87° apart.", "Up to 9 eV, the mean ε₂, smoothed by 0.1 eV, has peaks of 3.6 at 2.1 eV, 3.0 at 2.7 eV and 8.1 at 5.1 eV.", "Light of 589 nm lies above the direct gap, so the index there is the real part of a complex one, which we haven't tested and which can change fast with the wavelength. The mean index doesn't rise from 656 nm to 486, where it is 3.23 and 2.97, so it has no Abbe number.", "Sunlight (AM1.5G) offers 20.6 mA/cm² above the band gap of 1.77 eV, of which a film 500 nm thick on a mirror, with no reflection at its front, absorbs 19.9. With only the radiative loss of a perfect absorber with that gap, a film's efficiency would be 26.8%. That is as uncertain as the absorption near the edge.", "The shift exceeds the gap that it corrects, so the strength of the absorption near the edge is uncertain. Where that absorption is strong, the index is uncertain too, even at long wavelengths. In a magnet one shift for all transitions is crude, and those within an ion's own shell, which colour many such crystals, are missing. With Pu, spin–orbit coupling could lower the edge by anything from almost nothing to about 1.2 eV, and no value from this spectrum is corrected for that. If p, d or f levels of Pu form a band edge, spin–orbit coupling mixes them, which can brighten a weak or forbidden transition, though not one that parity forbids, and can shrink the spread between polarisations. r²SCAN misplaces the f levels of Pu, so the transitions from or to them are unreliable.", "The remaining notes are on the crystal's structure and ground state.", "The crystal lies 6 meV per atom above another structure of this formula, one built by analogy with a form of Ca₃UN₄, in space group I4/mmm.", "The ground state's moments on plutonium are the spins alone, without the orbital moments that spin–orbit coupling brings. The real moments on plutonium, and their order, may be quite different, or they may vanish."]}, "run_times": {"this_property": ["HSE06 single point with band energies (32 atoms, 16 k-points, bands at 6 k-points, spin-polarised): 20 min on 16 vCPUs (Intel Xeon).", "PBEsol+U single point, 8 runs (32 atoms, 8 k-points, spin-polarised): 35 s to 8.0 min each on 4 vCPUs (Intel Xeon), summing to 26 min.", "PBEsol+U search for the lowest filling of the orbitals (32 atoms, 8 k-points, spin-polarised, light settings): 3.6 min on 4 vCPUs (Intel Xeon).", "HSE06 single point, with its SCF unconverged, 2 runs (32 atoms, 16 k-points, spin-polarised): 6.3 to 11 min each on 16 vCPUs (Intel Xeon).", "r²SCAN single point with independent-particle optics, 2 runs (32 atoms, 90 k-points, spin-polarised): 3.7 min (1 k-point for the optics, 150 empty bands) and 69 min (207 empty bands, k·p interpolation between the k-points) on 16 vCPUs (Intel Xeon).", "Together these used 31 vCPU-hours."]}}